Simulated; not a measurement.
{"formula": "NaBS2", "space_group": "R-3c", "property": "point defect", "of": {"defect": "Na vacancy"}, "method": {"name": "r²SCAN supercell at one k-point, searched from several starting structures in PBEsol, corrected for its size, and set against HSE06's band edges", "program": "VASP 6.6.1, with our DFT code for the band edges and the permittivity, and pydefect 0.10.1 for the correction", "known_error": "This sort of defect wasn't checked systematically, but donors' levels deeper than 0.1 eV were 0.4 eV from measured ones on average, and anion vacancies' 0.6 eV, and localised holes were up to 0.8 eV too deep; formation energies were 0.5 eV off for Schottky and Frenkel pairs, nearly all in halides, and a like calculation of neutral oxygen vacancies was 0.8 eV off."}, "notes": ["Charges from +1 to −1 were calculated, in a supercell of 48 atoms whose images lie 10.0 Å apart. There, at one mean-value k-point, away from Γ, VASP relaxed five defect structures with PBEsol, and then, with r²SCAN, the best at each charge that the defect held. A relaxation stops, often at its first step in the second functional, once it is predicted to gain under 4 meV more in the first or 8 meV in the second, and that gain is counted. One that runs out of steps may have up to 50 meV left. The size correction (after Kumagai and Oba) uses a static permittivity of 7.4 to 9.5 by axis.", "The remaining notes are on the crystal's structure and ground state.", "The gap in r²SCAN is typically 20 to 30% too narrow, by our tests."], "caution": "Some of these results are doubtful; see the notes after them.", "structure": {"cell": {"a": 15.09, "c": 7.475}, "sites": [["Na", "18e", 0.4624, 0, 0.25], ["B", "18e", 0.1182, 0, 0.25], ["S", "18e", 0.2354, 0, 0.25], ["S", "18e", 0.8764, 0, 0.25]], "relaxed_in": "r²SCAN", "starting_structure": "a measured one from the Crystallography Open Database"}, "values": {"host_band_gap_eV": 3.5, "stable_charges": [0, -1], "further_charges_may_be_stable": true, "transition_levels": [{"charges": "0/-1", "above_valence_band_eV": 0.7, "below_conduction_band_eV": 2.8, "kind": "hole localised at the defect"}], "formation_energy_with_fermi_level_at_valence_band_top_eV": {"0": 1.14, "-1": 1.84}, "formation_energy_with_fermi_level_in_mid_gap_eV": 0.09, "growth_for_these_energies": {"favours_the_defect": "most", "chemical_potentials_from_elements_at_0_K_eV": {"Na": -2.09}, "in_equilibrium_with": ["solid Na₃BS₃ from the Materials Project", "solid Na₃B₅S₉ from the Materials Project", "solid Na₂B₂S₅ from the Materials Project"]}, "opposite_growth": {"chemical_potentials_from_elements_at_0_K_eV": {"Na": -1.74}, "in_equilibrium_with": ["solid Na₃BS₃ from the Materials Project", "solid Na₃B₅S₉ from the Materials Project", "solid Na₄B₉S₉ (structure by analogy)"], "adds_to_formation_energy_eV": 0.36}, "unpaired_electrons": {"0": 1, "-1": 0}, "capture_of_a_carrier": {"charge_before": 0, "captures": "electron", "zero_phonon_line_eV": 2.8, "relaxation_energy_eV": 0.6, "mean_phonon_energy_meV": 52, "huang_rhys_factor": null, "classical_barrier_to_nonradiative_capture_eV": 2.04, "emission_peak_if_radiative_eV": 2.2, "emission_width_at_300_K_eV": 0.47}}, "ground_state": {"method": "r²SCAN", "program": "our DFT code", "energy_above_hull_meV_per_atom": 3, "magnetic_order": "none"}, "notes_on_the_results": {"notes": ["Aligned by the mean electrostatic potential, HSE06's valence-band top lies 0.42 eV below r²SCAN's, and its conduction-band bottom 0.21 eV above r²SCAN's, whose gap is 2.87 eV with the supercell's settings. Unless it is said below, a deep level stays put while those edges move, so its depth changes by that edge's shift.", "At the level (0/−1) the hole is localised on a single S (one with 1 B and 4 Na neighbours). Its energy is taken from the orbital that it empties, in the distorted cell with that orbital filled, since r²SCAN would spread it out, and moves with the valence-band top from r²SCAN to HSE06. It isn't known whether the defect can turn positive, since no starting structure put a second hole into the first one's distortion.", "At a charge of −1, its 7 nearest S (at first 2.95 to 3.43 Å away) move by up to 0.3 Å outwards and 0.1 Å inwards, and its 2 nearest B (at first 3.40 Å away) move about 0.05 Å outwards. At a charge of 0 the defect has the localised hole. 63% of its orbital is on one S, with 8% on another S nearby. The first S's bond to B, of 1.76 Å, lengthens by 0.03 Å, and its 4 bonds to Na, of 2.91 to 3.36 Å, lengthen by between 0.10 and 0.65 Å. The S moves 0.33 Å relative to those neighbours.", "These energies put the crystal 3 meV per atom above its competing phases of other formulas, which is within the functional's error, so it is taken as level with them, which narrows the chemical potentials' range or fixes them.", "At a charge of 0 the defect can capture an electron from the conduction-band bottom, which frees 2.80 eV. The atoms then move, by 4.4 amu^½ Å in mass-weighted distance, and give 0.60 eV to phonons, so the emission peaks at 2.20 eV. Of that relaxation, 0.26 eV is the correction for the cell's size, mostly for the ions' polarisation beyond it. The motion and its forces are only those within the cell. By the forces that set off that motion, the phonons' mean energy is 52 meV, and so the Huang–Rhys factor is 12. That makes the band 0.41 eV wide at half its height in the cold, and 0.47 eV at 300 K. The two states' parabolas cross 2.0 eV up, which is the classical barrier to capture without light. Any error in HSE06's gap passes into these energies. Stiff modes rule the phonons' mean energy, and far softer ones the atoms' motion, so that Huang–Rhys factor can't be trusted. In our tests in GaN, this method's emission peaks were 0.15 to 0.9 eV too low.", "With the Fermi level less than 1.66 eV below the conduction-band bottom its energy is below zero, so it would form until it had pushed the Fermi level back.", "HSE06 often makes so wide a gap too narrow, by a few tenths of an eV or, in the widest, by over 2 eV, so levels may lie further from one edge or both than is given, and one just inside the true gap may be missed. The edges' error also passes into the formation energies of charged states, and of those with a shallow or localised carrier."]}, "run_times": {"this_property": ["Our DFT code, r²SCAN single point (24 atoms, 3×3×3 k-mesh): 10 s on 4 vCPUs (Intel Xeon).", "Our DFT code, HSE06 single point with band energies (24 atoms, 3×3×3 k-mesh, bands at 2 k-points): 94 s on 16 vCPUs (Intel Xeon).", "Our DFT code, r²SCAN single point with band energies (24 atoms, 54 k-points, bands at 4 k-points): 15 s on 4 vCPUs (Intel Xeon).", "Our DFT code, r²SCAN DFPT Γ-point phonons, permittivity and Born charges with their ground state (24 atoms, 32 k-points, further k-points of its own for the field's response): 1.8 min on 16 vCPUs (Intel Xeon).", "pydefect, finite-size charge corrections, 12 runs: 3 to 4 s each on 4 vCPUs (AMD EPYC), summing to 40 s.", "Its runs, timed or not, include those on the perfect crystal, and any on an element, but not those behind its hull of competing phases."]}}